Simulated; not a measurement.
{"formula": "CuMnHfS4", "space_group": "Imma", "property": "band gap", "method": {"name": "HSE06, without phonons or spin–orbit coupling", "program": "dft", "known_error": "In our tests on 44 magnetic insulators of 3d metals, HSE06 missed the measured gap, mostly an edge of absorption, by 0.7 eV on average, and was usually too wide."}, "notes": ["HSE06's band edges were sought on its k-mesh, at points where the ground state's bands lie at or near their edges, and where its own levels pointed to a narrower gap. So a place that symmetry doesn't fix is usually taken from those bands, and is only rough.", "HSE06 can hold up moments and open a false gap in a compound that is really a metal, as many with one d electron or a mixed valence are.", "Coordinates of k are in the reciprocal axes of the conventional cell.", "The remaining notes are on the crystal's structure and ground state.", "r²SCAN can give a metal moments that are too large, or that the real one lacks, and can choose the wrong order."], "caution": "The crystal's structure or ground state is in some doubt; see the notes after the results.", "values": {"band_gap_eV": 0.4, "gap_type": "indirect", "valence_top_at": "Γ", "conduction_bottom_at": "near k = (0.44, 0.5, 0.5)", "least_direct_gap_eV": 0.67, "least_direct_gap_at": "near k = (0.35, 0.5, 0.5)"}, "structure": {"cell": {"a": 7.162, "b": 7.097, "c": 10.498}, "sites": [["Cu", "4e", 0, 0.25, 0.6124], ["Mn", "4a", 0, 0, 0], ["Hf", "4c", 0.25, 0.25, 0.25], ["S", "8h", 0, 0.0014, 0.2506], ["S", "8i", 0.2308, 0.25, 1.005]], "relaxed_in": "r²SCAN", "starting_structure": "a calculated one, made by putting other elements into a structure from the Materials Project or the Crystallography Open Database and relaxing it with the learned potential PET-OMat"}, "ground_state": {"method": "r²SCAN", "program": "dft", "energy_above_hull_meV_per_atom": 2, "band_gap_eV": 0.0, "band_gap_with_spin_orbit_eV": 0.0, "magnetic_order": "antiferromagnetic", "kind_of_order_is_decided_in_this_method": false}, "notes_on_the_results": {"notes": ["The remaining notes are on the crystal's structure and ground state.", "The magnetic order is undecided, since the lowest states are too close to rank with confidence.", "Against the structure on which the magnetic orders were first compared, the lowest one's relaxation strains the crystal by up to 3.2% and shifts atoms by up to 0.06 Å.", "The ground state's bands, in r²SCAN, touch or overlap only slightly, and that functional can close a real gap."]}, "run_times": {"this_property": ["HSE06 single point with band energies, 4 runs (14 atoms, 4×4×4 k-mesh, spin-polarised): from 2.2 min (bands at 3 k-points) to 2.9 min (bands at 15 k-points) on 16 vCPUs (AMD EPYC), summing to 10 min.", "PBEsol+U single point, 2 runs (14 atoms, 2×2×2 k-mesh, spin-polarised): 10 s each on 4 vCPUs (AMD EPYC).", "PBEsol+U search for the lowest filling of the orbitals (14 atoms, 2×2×2 k-mesh, spin-polarised, light settings): 12 s on 4 vCPUs (AMD EPYC).", "HSE06 single point with band energies (14 atoms, 4×4×4 k-mesh, bands at 4 k-points, spin-polarised): 4.6 min on 32 vCPUs (AMD EPYC).", "Together these used 5.2 vCPU-hours."]}}